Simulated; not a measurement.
{"formula": "Ag3Au7Sn2", "space_group": "P2/m", "property": "plasma frequency and Fermi velocity", "method": {"name": "r²SCAN", "program": "The DFT code and BoltzTraP2 26.3.1", "known_error": "In our tests on 28 metals, its plasma frequencies missed the measured ones by 13% in the median and were mostly too high, most of all in the magnets Fe and FeSn, at 1.7 and 2.6 times the measured."}, "notes": ["BoltzTraP2 interpolated the bands from 14600 irreducible k-points. The sums over the Fermi surface are at 300 K, without spin–orbit coupling. The plasma frequency is Drude's, unscreened. All electrons are taken to have one mean free path λ, which isn't calculated. Correlations that make electrons heavier are left out."], "structure": {"cell": {"a": 3.979, "b": 4.118, "c": 14.637, "beta": 97.67}, "sites": [["Ag", "1a", 0, 0, 0], ["Ag", "2n", 0.2144, 0.5, 0.4281], ["Au", "1e", 0.5, 0.5, 0], ["Au", "2m", 0.2883, 0, 0.576], ["Au", "2m", 0.4293, 0, 0.8564], ["Au", "2n", 0.0752, 0.5, 0.1539], ["Sn", "2m", 0.1421, 0, 0.2858]], "relaxed_in": "r²SCAN", "starting_structure": "a calculated one from the Alexandria database"}, "values": {"plasma_frequency_eV": 6.33, "rms_fermi_velocity_1e5_m_per_s": 9.36, "resistivity_times_mean_free_path_1e-16_ohm_m2": 12.3, "lowest_plasma_frequency_eV": 6.09, "highest_plasma_frequency_eV": 6.59, "resistivity_times_mean_free_path_along_best_axis_1e-16_ohm_m2": 11.9, "resistivity_times_mean_free_path_along_worst_axis_1e-16_ohm_m2": 12.9}, "ground_state": {"method": "r²SCAN", "program": "dft", "energy_above_hull_meV_per_atom": 79, "magnetic_order": "none"}, "notes_on_the_results": {"notes": ["The plasma frequency is 6.59 eV at 6° from the normal to the ab plane, 6.29 at 6° from a and 6.09 along b, with a root mean square of 6.33. On their own k-mesh, these sums have 0.35 states per eV and atom at the Fermi level.", "The resistivity times λ is 11.9 × 10⁻¹⁶ Ω m² normal to the ab plane, 12.3 along a and 12.9 along b, with a harmonic mean of 12.3.", "The remaining notes are on the crystal's structure and ground state.", "The crystal's structure is within 0.1 Å of space group Cmmm."]}, "run_times": {"this_property": ["r²SCAN single point with band energies, 39 runs (12 atoms, 192 k-points): from 14 s (bands at 99 k-points) to 2.1 min (bands at 730 k-points) on 16 vCPUs, summing to 31 min.", "BoltzTraP2, band interpolation and Boltzmann transport, 4 runs (12 atoms, 8 bands): from 10 s (99 irreducible k-points) to 25 s (1,830 irreducible k-points) on 4 vCPUs (AMD EPYC), summing to 72 s.", "BoltzTraP2, band interpolation and Boltzmann transport, 2 runs (12 atoms, 8 bands): 75 s (5,194 irreducible k-points) and 11 min (14,600 irreducible k-points) on 32 vCPUs.", "Together these used 15 vCPU-hours."]}}